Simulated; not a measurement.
{"material": "Cd(0001) on VN(001) (rock salt structure)", "family": "metal films on conducting carbides and nitrides", "design": {"metal": "Cd(0001)", "substrate": "VN(001)"}, "interface": "Cd(0001) on VN(001) (rock salt structure)", "metal_structure": "hcp", "model": "A clean film on a clean face, at 0 K. It is strained to a common cell with at least six of its atoms to a layer, and never to a smaller one or a multiple of that, even where the two lattices match, so it usually meets the face at many different sites. The work of adhesion is the work to part them, or twice the metal's surface energy if that is less. The contact angle follows from it by the Young–Dupré equation.", "method": "r²SCAN+rVV10 with PAW at 450 eV, in the DFT code. The learned potential PET-MAD searched for the face's reconstruction and the film's placing, and DFT relaxed the lowest that it found, with the ceramic's lower half held and the film's outer layers rigid. There is no dipole correction. Each material's crystal and surface energy, and an insulator's band edges, were calculated once beforehand, and aren't among this design's timed runs.", "check_against_measurements": {"summary": "The work of adhesion was compared with published wetting, mostly read at second hand (Samsonov 1980, Xiao 1996, Nicholas 1998, Frage 2002, and others). Nearly all is of liquid drops, whose works were divided by 0.78, the median ratio of the liquids' measured tensions to the calculated surface energies. Only six pairs on these crystals were scored, too few for a verdict. Changes between Ag, Cu, Co and Ni on TiN were 0.89 J/m² off, against 1.68 for predicting none. The one change of substrate was 2.7 J/m² off, against a single doubtful angle for Co on ZrN, so the least change is supported only for a change of metal. On TiN and TiC, Ag, Cu, Co and Sn came out 0.5 to 1.2 J/m² too high. Pairs that reacted in the laboratory or were disputed were left out, though some are allowed here, such as Co on TiC. The angle was not scored, and the height is unchecked. Those six are all on the rock salt structure. Two that were found later, Cu on Mo₂C and Ag on Ti₂SnC, were missed by 0.1 and 0.2 J/m². The second was calculated to wet fully, so its value is just twice silver's surface energy. The other structures are unchecked, as are films of Sb, Bi and compounds.", "properties": {"work of adhesion": {"bar": "missed, with an error in a change of 1.30 J/m² where at most 0.45 was allowed, on 4 independent changes where 8 were needed", "least_change_taken_as_resolved": "1.5 J/m²"}}}, "work_of_adhesion_J_per_m2": 0.89, "work_to_part_J_per_m2": 0.89, "work_to_part_before_sides_relax_J_per_m2": 0.97, "work_to_part_by_PET_MAD_J_per_m2": 0.46, "given_back_as_sides_relax_J_per_m2": {"film": 0.02, "ceramic": 0.05}, "contact_angle_degrees": 21, "metal_surface_energy_J_per_m2": 0.46, "ceramic_surface_energy_mean_of_both_faces_J_per_m2": 1.33, "first_layer_above_highest_ceramic_atom_angstrom": 2.72, "first_layer_to_nearest_ceramic_atom": {"Cd–V": {"least_angstrom": 3.13, "mean_angstrom": 3.2, "film_atoms": 12, "film_atoms_near_the_least": 12, "near_means_within_angstrom": 0.35}, "Cd–N": {"least_angstrom": 2.48, "mean_angstrom": 2.99, "film_atoms": 12, "film_atoms_near_the_least": 2, "near_means_within_angstrom": 0.35}}, "in_the_top_angstrom_of_a_cell_of_the_bare_face": "1 N and 1 V", "area_angstrom2": 92.1, "film_principal_strains": [0.0318, -0.0252], "angle_as_laid_between_film_shortest_in_plane_bond_and_face_shortest_repeat_degrees": 14.0, "k_mesh": [3, 3, 1], "structure_relaxed_by_PET_MAD": {"cell_angstrom": [[2.894, 8.682, 0.0], [-8.682, 5.788, 0.0], [0.0, 0.0, 28.835]], "elements": ["V", "V", "V", "V", "V", "V", "V", "V", "V", "V", "V", "N", "N", "N", "N", "N", "N", "N", "N", "N", "N", "N", "V", "V", "V", "V", "V", "V", "V", "V", "V", "V", "V", "N", "N", "N", "N", "N", "N", "N", "N", "N", "N", "N", "V", "V", "V", "V", "V", "V", "V", "V", "V", "V", "V", "N", "N", "N", "N", "N", "N", "N", "N", "N", "N", "N", "V", "V", "V", "V", "V", "V", "V", "V", "V", "V", "V", "N", "N", "N", "N", "N", "N", "N", "N", "N", "N", "N", "Cd", "Cd", "Cd", "Cd", "Cd", "Cd", "Cd", "Cd", "Cd", "Cd", "Cd", "Cd", "Cd", "Cd", "Cd", "Cd", "Cd", "Cd", "Cd", "Cd", "Cd", "Cd", "Cd", "Cd", "Cd", "Cd", "Cd", "Cd", "Cd", "Cd", "Cd", "Cd", "Cd", "Cd", "Cd", "Cd", "Cd", "Cd", "Cd", "Cd", "Cd", "Cd", "Cd", "Cd", "Cd", "Cd", "Cd", "Cd"], "positions_angstrom": [[-4.327, 7.233, 5.735], [-4.327, 10.127, 5.735], [-4.327, 13.021, 5.735], [-1.433, 4.339, 5.735], [-1.433, 7.233, 5.735], [-1.433, 10.127, 5.735], [-4.327, 4.339, 5.735], [-7.221, 7.233, 5.735], [-7.221, 10.127, 5.735], [1.461, 7.233, 5.735], [-1.433, 1.445, 5.735], [-5.777, 8.681, 5.5], [-5.777, 11.575, 5.5], [-8.671, 5.787, 5.5], [-2.883, 5.787, 5.5], [-2.883, 8.681, 5.5], [-2.883, 11.575, 5.5], [-5.777, 5.787, 5.5], [0.011, 2.893, 5.5], [0.011, 5.787, 5.5], [0.011, 8.681, 5.5], [-2.883, 2.893, 5.5], [-5.788, 5.788, 7.63], [-5.788, 8.682, 7.63], [-5.788, 11.576, 7.63], [-2.894, 2.894, 7.63], [-2.894, 5.788, 7.63], [-2.894, 8.682, 7.63], [-2.894, 11.576, 7.63], [0.0, 0.0, 7.63], [0.0, 2.894, 7.63], [0.0, 5.788, 7.63], [0.0, 8.682, 7.63], [-4.341, 7.235, 7.63], [-4.341, 10.129, 7.63], [-4.341, 13.023, 7.63], [-1.447, 4.341, 7.63], [-1.447, 7.235, 7.63], [-1.447, 10.129, 7.63], [-4.341, 4.341, 7.63], [-7.235, 7.235, 7.63], [1.447, 4.341, 7.63], [1.447, 7.235, 7.63], [-1.447, 1.447, 7.63], [-4.341, 7.303, 9.889], [-4.408, 10.084, 9.892], [-4.276, 13.062, 9.895], [-1.461, 4.264, 9.879], [-1.385, 7.294, 9.878], [-1.443, 10.03, 9.894], [-4.4, 4.36, 9.873], [-7.316, 7.197, 9.93], [1.535, 4.386, 9.911], [1.393, 7.219, 9.897], [-1.374, 1.524, 9.894], [-5.836, 8.654, 9.712], [-5.76, 11.614, 9.71], [-0.021, -0.021, 9.713], [-2.885, 5.795, 9.718], [-2.897, 8.686, 9.704], [-2.896, 11.539, 9.715], [-5.785, 5.84, 9.712], [0.059, 2.932, 9.71], [-0.014, 5.76, 9.711], [0.051, 8.72, 9.705], [-2.931, 2.877, 9.713], [-5.726, 5.692, 11.688], [-5.666, 8.72, 11.7], [-5.713, 11.61, 11.69], [-2.827, 2.954, 11.673], [-2.915, 5.724, 11.655], [-2.97, 8.646, 11.688], [-2.953, 11.65, 11.668], [-8.771, 5.719, 11.697], [-0.125, 2.898, 11.694], [-0.056, 5.855, 11.674], [0.023, 8.58, 11.695], [-4.347, 7.19, 11.885], [-4.308, 10.162, 11.9], [-4.344, 13.062, 11.922], [-1.442, 4.376, 11.913], [-1.492, 7.232, 11.866], [-1.451, 10.123, 11.778], [-4.327, 4.297, 11.906], [-7.248, 7.238, 11.817], [-7.223, 10.135, 11.809], [1.434, 7.172, 11.908], [-1.482, 1.422, 11.893], [-3.448, 11.102, 15.069], [-1.534, 8.927, 14.649], [0.382, 6.742, 14.983], [-6.356, 10.361, 14.681], [-4.405, 8.183, 14.765], [-2.499, 6.007, 15.062], [-0.546, 3.841, 14.87], [-7.294, 7.438, 14.385], [-5.399, 5.313, 15.024], [-3.455, 3.134, 15.018], [1.352, 9.662, 14.582], [-5.397, 13.263, 14.843], [-5.034, 11.589, 17.759], [-3.091, 9.416, 17.705], [-1.142, 7.275, 17.729], [0.781, 5.065, 17.709], [-6.0, 8.691, 17.593], [-4.054, 6.557, 17.751], [-2.103, 4.356, 17.785], [-0.196, 2.17, 17.581], [-6.955, 5.819, 17.712], [-2.115, 12.328, 17.806], [-0.192, 10.136, 17.692], [1.747, 7.992, 17.636], [-3.469, 11.077, 20.549], [-1.54, 8.907, 20.549], [0.39, 6.736, 20.549], [-6.363, 10.354, 20.549], [-4.434, 8.183, 20.549], [-2.504, 6.013, 20.549], [-0.575, 3.842, 20.549], [-7.328, 7.46, 20.549], [-5.398, 5.289, 20.549], [-3.469, 3.119, 20.549], [1.354, 9.63, 20.549], [-5.398, 13.248, 20.549], [-5.077, 11.559, 23.335], [-3.147, 9.389, 23.335], [-1.218, 7.218, 23.335], [0.711, 5.048, 23.335], [-6.041, 8.665, 23.335], [-4.112, 6.495, 23.335], [-2.183, 4.324, 23.335], [-0.253, 2.154, 23.335], [-7.006, 5.771, 23.335], [-2.183, 12.283, 23.335], [-0.253, 10.112, 23.335], [1.676, 7.942, 23.335]]}, "structure_relaxed_by_DFT": {"cell_angstrom": [[2.894, 8.682, 0.0], [-8.682, 5.788, 0.0], [0.0, 0.0, 28.835]], "elements": ["V", "V", "V", "V", "V", "V", "V", "V", "V", "V", "V", "N", "N", "N", "N", "N", "N", "N", "N", "N", "N", "N", "V", "V", "V", "V", "V", "V", "V", "V", "V", "V", "V", "N", "N", "N", "N", "N", "N", "N", "N", "N", "N", "N", "V", "V", "V", "V", "V", "V", "V", "V", "V", "V", "V", "N", "N", "N", "N", "N", "N", "N", "N", "N", "N", "N", "V", "V", "V", "V", "V", "V", "V", "V", "V", "V", "V", "N", "N", "N", "N", "N", "N", "N", "N", "N", "N", "N", "Cd", "Cd", "Cd", "Cd", "Cd", "Cd", "Cd", "Cd", "Cd", "Cd", "Cd", "Cd", "Cd", "Cd", "Cd", "Cd", "Cd", "Cd", "Cd", "Cd", "Cd", "Cd", "Cd", "Cd", "Cd", "Cd", "Cd", "Cd", "Cd", "Cd", "Cd", "Cd", "Cd", "Cd", "Cd", "Cd", "Cd", "Cd", "Cd", "Cd", "Cd", "Cd", "Cd", "Cd", "Cd", "Cd", "Cd", "Cd"], "positions_angstrom": [[-4.327, 7.233, 5.735], [-4.327, 10.127, 5.735], [-4.327, 13.021, 5.735], [-1.433, 4.339, 5.735], [-1.433, 7.233, 5.735], [-1.433, 10.127, 5.735], [-4.327, 4.339, 5.735], [-7.221, 7.233, 5.735], [-7.221, 10.127, 5.735], [1.461, 7.233, 5.735], [-1.433, 1.445, 5.735], [-5.777, 8.681, 5.5], [-5.777, 11.575, 5.5], [-8.671, 5.787, 5.5], [-2.883, 5.787, 5.5], [-2.883, 8.681, 5.5], [-2.883, 11.575, 5.5], [-5.777, 5.787, 5.5], [0.011, 2.893, 5.5], [0.011, 5.787, 5.5], [0.011, 8.681, 5.5], [-2.883, 2.893, 5.5], [-5.788, 5.788, 7.63], [-5.788, 8.682, 7.63], [-5.788, 11.576, 7.63], [-2.894, 2.894, 7.63], [-2.894, 5.788, 7.63], [-2.894, 8.682, 7.63], [-2.894, 11.576, 7.63], [0.0, 0.0, 7.63], [0.0, 2.894, 7.63], [0.0, 5.788, 7.63], [0.0, 8.682, 7.63], [-4.341, 7.235, 7.63], [-4.341, 10.129, 7.63], [-4.341, 13.023, 7.63], [-1.447, 4.341, 7.63], [-1.447, 7.235, 7.63], [-1.447, 10.129, 7.63], [-4.341, 4.341, 7.63], [-7.235, 7.235, 7.63], [1.447, 4.341, 7.63], [1.447, 7.235, 7.63], [-1.447, 1.447, 7.63], [-4.34, 7.154, 9.822], [-4.447, 10.146, 9.818], [-4.267, 13.025, 9.83], [-1.454, 4.224, 9.816], [-1.412, 7.318, 9.782], [-1.45, 9.974, 9.774], [-4.394, 4.4, 9.821], [-7.322, 7.276, 9.798], [1.585, 4.399, 9.785], [1.39, 7.248, 9.821], [-1.367, 1.566, 9.82], [-5.779, 8.637, 9.698], [-5.769, 11.672, 9.697], [-0.012, -0.003, 9.718], [-2.844, 5.769, 9.712], [-2.968, 8.665, 9.699], [-2.875, 11.534, 9.708], [-5.832, 5.826, 9.698], [0.071, 2.978, 9.679], [-0.012, 5.777, 9.71], [0.076, 8.728, 9.692], [-2.96, 2.878, 9.7], [-5.703, 5.708, 11.657], [-5.707, 8.76, 11.655], [-5.7, 11.5, 11.662], [-2.825, 2.918, 11.64], [-2.947, 5.726, 11.651], [-2.944, 8.674, 11.652], [-2.879, 11.623, 11.645], [-8.811, 5.75, 11.666], [-0.067, 2.857, 11.644], [0.002, 5.879, 11.646], [0.023, 8.61, 11.65], [-4.359, 7.208, 11.853], [-4.273, 10.151, 11.868], [-4.343, 13.056, 11.849], [-1.42, 4.367, 11.847], [-1.489, 7.226, 11.804], [-1.438, 10.104, 11.753], [-4.315, 4.283, 11.891], [-7.243, 7.229, 11.773], [-7.228, 10.122, 11.778], [1.468, 7.175, 11.862], [-1.485, 1.436, 11.868], [-3.443, 11.068, 14.776], [-1.563, 8.877, 14.488], [0.345, 6.689, 14.711], [-6.367, 10.316, 14.551], [-4.428, 8.14, 14.53], [-2.529, 5.971, 14.825], [-0.591, 3.811, 14.574], [-7.337, 7.4, 14.247], [-5.418, 5.28, 14.799], [-3.467, 3.098, 14.771], [1.316, 9.582, 14.501], [-5.407, 13.197, 14.548], [-5.003, 11.618, 17.473], [-3.073, 9.445, 17.437], [-1.138, 7.28, 17.426], [0.8, 5.081, 17.432], [-5.976, 8.716, 17.382], [-4.046, 6.573, 17.468], [-2.082, 4.37, 17.488], [-0.174, 2.189, 17.38], [-6.952, 5.833, 17.45], [-2.093, 12.354, 17.497], [-0.172, 10.15, 17.454], [1.755, 7.984, 17.361], [-3.453, 11.084, 20.221], [-1.524, 8.913, 20.221], [0.406, 6.743, 20.221], [-6.347, 10.36, 20.221], [-4.418, 8.19, 20.221], [-2.488, 6.019, 20.221], [-0.559, 3.849, 20.221], [-7.312, 7.466, 20.221], [-5.382, 5.296, 20.221], [-3.453, 3.125, 20.221], [1.37, 9.637, 20.221], [-5.382, 13.254, 20.221], [-5.061, 11.566, 23.006], [-3.131, 9.396, 23.006], [-1.202, 7.225, 23.006], [0.727, 5.055, 23.006], [-6.025, 8.672, 23.006], [-4.096, 6.502, 23.006], [-2.167, 4.331, 23.006], [-0.237, 2.161, 23.006], [-6.99, 5.778, 23.006], [-2.167, 12.29, 23.006], [-0.237, 10.119, 23.006], [1.692, 7.949, 23.006]]}, "run_times": ["search of a film's placings with PET-MAD (136 atoms): 129 s on 16 vCPUs (AMD EPYC).", "r²SCAN+rVV10 relaxation of a slab, 5 runs (48 to 136 atoms): 117 to 733 s each on 16 vCPUs (AMD EPYC, Intel Xeon)."]}